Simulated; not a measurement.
{"material": "amorphous Sr₀.₈Al₀.₂O₀.₈N₀.₂ on 4H-SiC", "family": "amorphous insulators on GaN and silicon carbide", "design": {"channel": "4H-SiC", "host": "Sr", "guest": "Al", "share": 0.2, "nitrogen": 0.2}, "what": "one periodic stack of amorphous Sr₀.₈Al₀.₂O₀.₈N₀.₂ and 4H-SiC(0001), with two interfaces", "formula": "Al10Sr40C120H24N12O49Si120", "method": "Quenched from the melt with the learned potential PET-MAD, and partly relaxed in r²SCAN with the channel's inner planes held. The barriers use this stack's line-up, HSE06 edges for the channel, and dielectric-dependent PBE0 edges for the vibrating glass. The channel is two mirrored halves, whose backs are capped with hydrogen and face each other across a gap.", "check_against_measurements": {"summary": "Barriers for holes were compared with 18 photoemission values from three groups, mostly of simple oxides on GaN. A change of insulator within one group's values was 0.63 eV off, against 1.03 eV for predicting no change, but among the metal oxides alone it was hardly better than predicting no change. Barriers for electrons failed the same check (1.6 eV off, no better than no change), and oxynitrides, the interface's own dipole and the other properties are unchecked.", "properties": {"barrier for holes": {"bar": "missed, with an error in a change of 0.63 eV, where 0.5 was allowed and predicting no change gives 1.03", "least_change_taken_as_resolved": "0.65 eV"}}, "failed": {"barrier for electrons": "an error in a change of 1.63 eV, against a bar of 0.50 and 1.60 for predicting no change"}}, "known_limit": "Against 12 measured cases on GaN and SiC, ten of this method's conduction edges were within about 0.8 eV, as often high as low. MgO's was about 3 eV too low, and that of an oxide of Al and Ti 1.5 eV too high. So a change in the barrier for electrons between insulators was no better than predicting none.", "caveats": ["By our own rule, a cell is partly crystallised if its cations' strongest Bragg peak is over half a perfect crystal's. Glassy ones have 0.15 to 0.4 of it, and some lie between.", "The hybrid's gaps of these glasses can miss those of real films by about 2 eV either way. Silica's is 9.9 eV against a measured 8.9 (Afanas'ev and Stesmans, 2000), and MgO's barriers on GaN are 2.3 eV for holes and 0.1 for electrons, against a measured 1.2 and 2.8 (Supardan and colleagues, 2019)."], "quench_ps": 13.8, "partly_crystallised": false, "strongest_bragg_peak_of_the_cations": 0.215, "barriers_ev": {"electrons": -0.709, "holes": 0.182}, "r2scan_gap_at_one_k_point_ev": 0.065, "largest_force_left_ev_angstrom": 0.452, "structure_from_learned_potential": {"lattice_angstrom": [[9.228, 5.328, 0.0], [-9.228, 5.328, 0.0], [0.0, 0.0, 50.849]], "sites_fractional": [["Si", 0.0058, 0.5017, 0.5381], ["Si", 0.1668, 0.8318, 0.5397], ["Si", 0.0002, 0.9975, 0.5406], ["Si", 0.1682, 0.3317, 0.54], ["Si", 0.3373, 0.6687, 0.5383], ["Si", 0.3364, 0.1719, 0.5387], ["Si", 0.5017, 0.5055, 0.5411], ["Si", 0.6737, 0.8417, 0.5397], ["Si", 0.5006, 0.9998, 0.5257], ["Si", 0.6586, 0.3286, 0.5421], ["Si", 0.8334, 0.6611, 0.5416], ["Si", 0.8352, 0.1705, 0.5389], ["C", 0.1712, 0.6702, 0.5261], ["C", 0.3324, 0.0009, 0.5268], ["C", 0.1675, 0.166, 0.5266], ["C", 0.3336, 0.5008, 0.5274], ["C", 0.5025, 0.8323, 0.5255], ["C", 0.5005, 0.338, 0.527], ["C", 0.6698, 0.6704, 0.5281], ["C", 0.8373, 0.0042, 0.5266], ["C", 0.6671, 0.1679, 0.5255], ["C", 0.8326, 0.4947, 0.5279], ["C", 0.0004, 0.8302, 0.5277], ["C", 0.0036, 0.3344, 0.5267], ["Si", 0.1665, 0.6667, 0.4892], ["Si", 0.331, 0.0003, 0.4884], ["Si", 0.1665, 0.1671, 0.4898], ["Si", 0.3329, 0.4992, 0.4899], ["Si", 0.5008, 0.8314, 0.488], ["Si", 0.5004, 0.3355, 0.49], ["Si", 0.6679, 0.6672, 0.4905], ["Si", 0.8348, 0.0006, 0.4898], ["Si", 0.6687, 0.1691, 0.4883], ["Si", 0.8325, 0.4992, 0.4904], ["Si", 0.9992, 0.832, 0.4902], ["Si", 0.0011, 0.3332, 0.4896], ["C", 0.1667, 0.5, 0.4771], ["C", 0.3333, 0.8333, 0.4771], ["C", 0.1667, 1.0, 0.4771], ["C", 0.3333, 0.3333, 0.4771], ["C", 0.5, 0.6667, 0.4771], ["C", 0.5, 0.1667, 0.4771], ["C", 0.6667, 0.5, 0.4771], ["C", 0.8333, 0.8333, 0.4771], ["C", 0.6667, 1.0, 0.4771], ["C", 0.8333, 0.3333, 0.4771], ["C", 0.0, 0.6667, 0.4771], ["C", 0.0, 0.1667, 0.4771], ["Si", 0.1667, 0.5, 0.4399], ["Si", 0.3333, 0.8333, 0.4399], ["Si", 0.1667, 1.0, 0.4399], ["Si", 0.3333, 0.3333, 0.4399], ["Si", 0.5, 0.6667, 0.4399], ["Si", 0.5, 0.1667, 0.4399], ["Si", 0.6667, 0.5, 0.4399], ["Si", 0.8333, 0.8333, 0.4399], ["Si", 0.6667, 1.0, 0.4399], ["Si", 0.8333, 0.3333, 0.4399], ["Si", 0.0, 0.6667, 0.4399], ["Si", 0.0, 0.1667, 0.4399], ["C", 0.1667, 0.6667, 0.4275], ["C", 0.3333, 0.0, 0.4275], ["C", 0.1667, 0.1667, 0.4275], ["C", 0.3333, 0.5, 0.4275], ["C", 0.5, 0.8333, 0.4275], ["C", 0.5, 0.3333, 0.4275], ["C", 0.6667, 0.6667, 0.4275], ["C", 0.8333, 0.0, 0.4275], ["C", 0.6667, 0.1667, 0.4275], ["C", 0.8333, 0.5, 0.4275], ["C", 0.0, 0.8333, 0.4275], ["C", 0.0, 0.3333, 0.4275], ["Si", 0.1667, 0.6667, 0.3904], ["Si", 0.3333, 0.0, 0.3904], ["Si", 0.1667, 0.1667, 0.3904], ["Si", 0.3333, 0.5, 0.3904], ["Si", 0.5, 0.8333, 0.3904], ["Si", 0.5, 0.3333, 0.3904], ["Si", 0.6667, 0.6667, 0.3904], ["Si", 0.8333, 0.0, 0.3904], ["Si", 0.6667, 0.1667, 0.3904], ["Si", 0.8333, 0.5, 0.3904], ["Si", 0.0, 0.8333, 0.3904], ["Si", 0.0, 0.3333, 0.3904], ["C", 1.0, 0.5, 0.3781], ["C", 0.1667, 0.8333, 0.3781], ["C", 0.0, 0.0, 0.3781], ["C", 0.1667, 0.3333, 0.3781], ["C", 0.3333, 0.6667, 0.3781], ["C", 0.3333, 0.1667, 0.3781], ["C", 0.5, 0.5, 0.3781], ["C", 0.6667, 0.8333, 0.3781], ["C", 0.5, 1.0, 0.3781], ["C", 0.6667, 0.3333, 0.3781], ["C", 0.8333, 0.6667, 0.3781], ["C", 0.8333, 0.1667, 0.3781], ["Si", 1.0, 0.5, 0.3409], ["Si", 0.1667, 0.8333, 0.3409], ["Si", 0.0, 0.0, 0.3409], ["Si", 0.1667, 0.3333, 0.3409], ["Si", 0.3333, 0.6667, 0.3409], ["Si", 0.3333, 0.1667, 0.3409], ["Si", 0.5, 0.5, 0.3409], ["Si", 0.6667, 0.8333, 0.3409], ["Si", 0.5, 1.0, 0.3409], ["Si", 0.6667, 0.3333, 0.3409], ["Si", 0.8333, 0.6667, 0.3409], ["Si", 0.8333, 0.1667, 0.3409], ["C", 0.1667, 0.6667, 0.3285], ["C", 0.3333, 0.0, 0.3285], ["C", 0.1667, 0.1667, 0.3285], ["C", 0.3333, 0.5, 0.3285], ["C", 0.5, 0.8333, 0.3285], ["C", 0.5, 0.3333, 0.3285], ["C", 0.6667, 0.6667, 0.3285], ["C", 0.8333, 0.0, 0.3285], ["C", 0.6667, 0.1667, 0.3285], ["C", 0.8333, 0.5, 0.3285], ["C", 0.0, 0.8333, 0.3285], ["C", 0.0, 0.3333, 0.3285], ["H", 0.1667, 0.6667, 0.3074], ["H", 0.3333, 0.0, 0.3074], ["H", 0.1667, 0.1667, 0.3074], ["H", 0.3333, 0.5, 0.3074], ["H", 0.5, 0.8333, 0.3074], ["H", 0.5, 0.3333, 0.3074], ["H", 0.6667, 0.6667, 0.3074], ["H", 0.8333, 0.0, 0.3074], ["H", 0.6667, 0.1667, 0.3074], ["H", 0.8333, 0.5, 0.3074], ["H", 0.0, 0.8333, 0.3074], ["H", 0.0, 0.3333, 0.3074], ["Si", 0.9983, 0.4996, 0.9999], ["Si", 0.1646, 0.8368, 0.0047], ["Si", 0.0039, 0.0042, 0.9973], ["Si", 0.1647, 0.3351, 0.0001], ["Si", 0.3358, 0.6707, 0.9976], ["Si", 0.3314, 0.1696, 0.0012], ["Si", 0.4954, 0.5003, 0.9996], ["Si", 0.6669, 0.8349, 0.007], ["Si", 0.4966, 0.0068, 0.9976], ["Si", 0.6668, 0.3359, 0.0016], ["Si", 0.8349, 0.6675, 0.9962], ["Si", 0.8277, 0.1648, 0.9979], ["C", 0.1672, 0.667, 0.0118], ["C", 0.3331, 0.0036, 0.0134], ["C", 0.1647, 0.1686, 0.0122], ["C", 0.3317, 0.5031, 0.0123], ["C", 0.4998, 0.8388, 0.0112], ["C", 0.4998, 0.3367, 0.0127], ["C", 0.6666, 0.666, 0.0111], ["C", 0.8358, 0.0025, 0.0115], ["C", 0.6648, 0.1674, 0.012], ["C", 0.8339, 0.5033, 0.0122], ["C", 0.995, 0.835, 0.0117], ["C", 0.9961, 0.3317, 0.0116], ["Si", 0.1667, 0.6661, 0.0495], ["Si", 0.3337, 0.0009, 0.0501], ["Si", 0.1661, 0.1668, 0.0494], ["Si", 0.3327, 0.5004, 0.0493], ["Si", 0.4993, 0.8344, 0.0496], ["Si", 0.4997, 0.3339, 0.0498], ["Si", 0.667, 0.6657, 0.0496], ["Si", 0.8348, 0.0014, 0.0497], ["Si", 0.6665, 0.1668, 0.0492], ["Si", 0.8338, 0.5009, 0.0493], ["Si", 0.9988, 0.8336, 0.0493], ["Si", 0.9988, 0.3329, 0.0491], ["C", 0.1667, 0.5, 0.0618], ["C", 0.3333, 0.8333, 0.0618], ["C", 0.1667, 1.0, 0.0618], ["C", 0.3333, 0.3333, 0.0618], ["C", 0.5, 0.6667, 0.0618], ["C", 0.5, 0.1667, 0.0618], ["C", 0.6667, 0.5, 0.0618], ["C", 0.8333, 0.8333, 0.0618], ["C", 0.6667, 1.0, 0.0618], ["C", 0.8333, 0.3333, 0.0618], ["C", 0.0, 0.6667, 0.0618], ["C", 0.0, 0.1667, 0.0618], ["Si", 0.1667, 0.5, 0.099], ["Si", 0.3333, 0.8333, 0.099], ["Si", 0.1667, 1.0, 0.099], ["Si", 0.3333, 0.3333, 0.099], ["Si", 0.5, 0.6667, 0.099], ["Si", 0.5, 0.1667, 0.099], ["Si", 0.6667, 0.5, 0.099], ["Si", 0.8333, 0.8333, 0.099], ["Si", 0.6667, 1.0, 0.099], ["Si", 0.8333, 0.3333, 0.099], ["Si", 0.0, 0.6667, 0.099], ["Si", 0.0, 0.1667, 0.099], ["C", 0.1667, 0.6667, 0.1114], ["C", 0.3333, 0.0, 0.1114], ["C", 0.1667, 0.1667, 0.1114], ["C", 0.3333, 0.5, 0.1114], ["C", 0.5, 0.8333, 0.1114], ["C", 0.5, 0.3333, 0.1114], ["C", 0.6667, 0.6667, 0.1114], ["C", 0.8333, 0.0, 0.1114], ["C", 0.6667, 0.1667, 0.1114], ["C", 0.8333, 0.5, 0.1114], ["C", 0.0, 0.8333, 0.1114], ["C", 0.0, 0.3333, 0.1114], ["Si", 0.1667, 0.6667, 0.1486], ["Si", 0.3333, 0.0, 0.1486], ["Si", 0.1667, 0.1667, 0.1486], ["Si", 0.3333, 0.5, 0.1486], ["Si", 0.5, 0.8333, 0.1486], ["Si", 0.5, 0.3333, 0.1486], ["Si", 0.6667, 0.6667, 0.1486], ["Si", 0.8333, 0.0, 0.1486], ["Si", 0.6667, 0.1667, 0.1486], ["Si", 0.8333, 0.5, 0.1486], ["Si", 0.0, 0.8333, 0.1486], ["Si", 0.0, 0.3333, 0.1486], ["C", 1.0, 0.5, 0.1608], ["C", 0.1667, 0.8333, 0.1608], ["C", 0.0, 0.0, 0.1608], ["C", 0.1667, 0.3333, 0.1608], ["C", 0.3333, 0.6667, 0.1608], ["C", 0.3333, 0.1667, 0.1608], ["C", 0.5, 0.5, 0.1608], ["C", 0.6667, 0.8333, 0.1608], ["C", 0.5, 1.0, 0.1608], ["C", 0.6667, 0.3333, 0.1608], ["C", 0.8333, 0.6667, 0.1608], ["C", 0.8333, 0.1667, 0.1608], ["Si", 1.0, 0.5, 0.1981], ["Si", 0.1667, 0.8333, 0.1981], ["Si", 0.0, 0.0, 0.1981], ["Si", 0.1667, 0.3333, 0.1981], ["Si", 0.3333, 0.6667, 0.1981], ["Si", 0.3333, 0.1667, 0.1981], ["Si", 0.5, 0.5, 0.1981], ["Si", 0.6667, 0.8333, 0.1981], ["Si", 0.5, 1.0, 0.1981], ["Si", 0.6667, 0.3333, 0.1981], ["Si", 0.8333, 0.6667, 0.1981], ["Si", 0.8333, 0.1667, 0.1981], ["C", 0.1667, 0.6667, 0.2105], ["C", 0.3333, 0.0, 0.2105], ["C", 0.1667, 0.1667, 0.2105], ["C", 0.3333, 0.5, 0.2105], ["C", 0.5, 0.8333, 0.2105], ["C", 0.5, 0.3333, 0.2105], ["C", 0.6667, 0.6667, 0.2105], ["C", 0.8333, 0.0, 0.2105], ["C", 0.6667, 0.1667, 0.2105], ["C", 0.8333, 0.5, 0.2105], ["C", 0.0, 0.8333, 0.2105], ["C", 0.0, 0.3333, 0.2105], ["H", 0.1667, 0.6667, 0.2315], ["H", 0.3333, 0.0, 0.2315], ["H", 0.1667, 0.1667, 0.2315], ["H", 0.3333, 0.5, 0.2315], ["H", 0.5, 0.8333, 0.2315], ["H", 0.5, 0.3333, 0.2315], ["H", 0.6667, 0.6667, 0.2315], ["H", 0.8333, 0.0, 0.2315], ["H", 0.6667, 0.1667, 0.2315], ["H", 0.8333, 0.5, 0.2315], ["H", 0.0, 0.8333, 0.2315], ["H", 0.0, 0.3333, 0.2315], ["O", 0.0387, 0.3852, 0.8635], ["Sr", 0.9813, 0.7174, 0.6979], ["O", 0.8196, 0.1854, 0.57], ["O", 0.4801, 0.2468, 0.9233], ["Sr", 0.7242, 0.041, 0.6559], ["O", 0.9294, 0.3799, 0.8082], ["Sr", 0.5199, 0.2372, 0.8248], ["O", 0.9192, 0.2735, 0.6305], ["O", 0.9531, 0.1641, 0.6941], ["O", 0.7226, 0.6431, 0.6869], ["O", 0.5116, 0.0432, 0.7936], ["Sr", 0.0943, 0.847, 0.7589], ["O", 0.5742, 0.2987, 0.7141], ["N", 0.3502, 0.0283, 0.8534], ["Sr", 0.9758, 0.3083, 0.9346], ["Sr", 0.4796, 0.4345, 0.6844], ["O", 0.186, 0.6492, 0.6189], ["O", 0.2701, 0.7897, 0.7352], ["Sr", 0.7275, 0.9229, 0.8787], ["Sr", 0.8524, 0.049, 0.6015], ["O", 0.3469, 0.6882, 0.5708], ["O", 0.8294, 0.4399, 0.9206], ["O", 0.5027, 0.907, 0.6837], ["Al", 0.0109, 0.1995, 0.8697], ["O", 0.5559, 0.9539, 0.6208], ["O", 0.3259, 0.162, 0.571], ["Al", 0.1688, 0.1541, 0.5841], ["Sr", 0.4809, 0.8354, 0.7622], ["Sr", 0.229, 0.8144, 0.9491], ["O", 0.4955, 0.5156, 0.5728], ["Sr", 0.9894, 0.4971, 0.6531], ["O", 0.2612, 0.0936, 0.7433], ["Sr", 0.3371, 0.6611, 0.7031], ["Sr", 0.729, 0.8734, 0.711], ["O", 0.1809, 0.9183, 0.6729], ["Al", 0.8306, 0.4902, 0.9533], ["Sr", 0.9301, 0.5509, 0.8802], ["O", 0.5552, 0.5427, 0.6396], ["Sr", 0.3622, 0.0179, 0.7072], ["Sr", 0.3629, 0.4455, 0.764], ["N", 0.3443, 0.6759, 0.9642], ["Sr", 0.497, 0.2001, 0.7592], ["O", 0.3155, 0.4489, 0.9217], ["Sr", 0.7897, 0.132, 0.7918], ["Sr", 0.8447, 0.5537, 0.8028], ["O", 0.3422, 0.174, 0.9693], ["Sr", 0.5768, 0.5174, 0.9237], ["N", 0.6294, 0.2946, 0.5741], ["O", 0.7331, 0.062, 0.7459], ["O", 0.9874, 0.4951, 0.9673], ["Al", 0.1892, 0.6711, 0.5848], ["Sr", 0.1806, 0.394, 0.6225], ["O", 0.4808, 0.5002, 0.9676], ["O", 0.6918, 0.7656, 0.9131], ["Sr", 0.343, 0.8708, 0.6461], ["Sr", 0.9764, 0.8033, 0.6056], ["Al", 0.3259, 0.5059, 0.9538], ["O", 0.6646, 0.8681, 0.5708], ["O", 0.9105, 0.5818, 0.7569], ["Sr", 0.8417, 0.4058, 0.5979], ["N", 0.0721, 0.8243, 0.8869], ["O", 0.8164, 0.147, 0.9664], ["O", 0.919, 0.8526, 0.7299], ["Sr", 0.4923, 0.3545, 0.6034], ["O", 0.2994, 0.6168, 0.7875], ["Sr", 0.7824, 0.2604, 0.7149], ["Sr", 0.0558, 0.1272, 0.741], ["N", 0.0061, 0.9982, 0.5737], ["Sr", 0.5395, 0.0335, 0.5803], ["O", 0.109, 0.2262, 0.7871], ["Sr", 0.1635, 0.4196, 0.8175], ["O", 0.1442, 0.1437, 0.8632], ["O", 0.9465, 0.1298, 0.9014], ["N", 0.7433, 0.3635, 0.8505], ["Sr", 0.7047, 0.5722, 0.7387], ["Al", 0.0945, 0.3547, 0.6964], ["Sr", 0.2198, 0.1882, 0.9306], ["O", 0.1918, 0.1752, 0.6184], ["O", 0.054, 0.8191, 0.8056], ["Al", 0.8724, 0.3047, 0.8416], ["O", 0.0412, 0.5193, 0.5702], ["Al", 0.7391, 0.6706, 0.6514], ["O", 0.1835, 0.8247, 0.5725], ["Sr", 0.597, 0.1947, 0.8898], ["Sr", 0.5454, 0.7112, 0.6056], ["N", 0.4817, 0.0144, 0.9646], ["Sr", 0.9267, 0.8511, 0.9283], ["Sr", 0.3232, 0.8323, 0.8848], ["O", 0.556, 0.9611, 0.9003], ["O", 0.5715, 0.4199, 0.782], ["O", 0.0137, 0.0108, 0.9657], ["Sr", 0.0483, 0.0361, 0.8194], ["O", 0.1703, 0.3166, 0.5726], ["N", 0.8349, 0.655, 0.963], ["Sr", 0.614, 0.904, 0.9433], ["O", 0.8347, 0.646, 0.5731], ["O", 0.227, 0.4111, 0.6705], ["Al", 0.4986, 0.1851, 0.9538], ["O", 0.5198, 0.6607, 0.7333], ["Sr", 0.0671, 0.0598, 0.6608], ["Al", 0.2007, 0.0161, 0.8732], ["O", 0.1721, 0.346, 0.9676], ["N", 0.0207, 0.4812, 0.6999], ["O", 0.8523, 0.6013, 0.639], ["N", 0.875, 0.1258, 0.8414], ["O", 0.6653, 0.3376, 0.9683], ["N", 0.1869, 0.9421, 0.9077], ["Sr", 0.2919, 0.8601, 0.8159], ["O", 0.1974, 0.385, 0.7262], ["Sr", 0.0974, 0.5307, 0.7519], ["N", 0.816, 0.8658, 0.6408]]}, "structure_after_r2scan": {"lattice_angstrom": [[9.228, 5.328, 0.0], [-9.228, 5.328, 0.0], [0.0, 0.0, 50.849]], "sites_fractional": [["Si", 0.0038, 0.5001, 0.5378], ["Si", 0.1649, 0.8299, 0.5398], ["Si", 0.998, 0.9944, 0.5408], ["Si", 0.1666, 0.3297, 0.5402], ["Si", 0.3345, 0.6666, 0.5383], ["Si", 0.3348, 0.1699, 0.5386], ["Si", 0.5, 0.5045, 0.5409], ["Si", 0.6711, 0.8395, 0.5396], ["Si", 0.4997, 0.9983, 0.5265], ["Si", 0.6567, 0.3262, 0.5417], ["Si", 0.8314, 0.6595, 0.5417], ["Si", 0.8335, 0.1678, 0.5388], ["C", 0.1693, 0.6685, 0.526], ["C", 0.3312, 0.9992, 0.5268], ["C", 0.1657, 0.1641, 0.5267], ["C", 0.3317, 0.4993, 0.5274], ["C", 0.5003, 0.8306, 0.5255], ["C", 0.499, 0.3367, 0.527], ["C", 0.6684, 0.6691, 0.5281], ["C", 0.8357, 0.0019, 0.5267], ["C", 0.6661, 0.1664, 0.5254], ["C", 0.8312, 0.4938, 0.5279], ["C", 0.9988, 0.8285, 0.5277], ["C", 0.002, 0.3326, 0.5268], ["Si", 0.1662, 0.6665, 0.4892], ["Si", 0.3307, 0.9998, 0.4884], ["Si", 0.1662, 0.1668, 0.4899], ["Si", 0.3323, 0.4988, 0.49], ["Si", 0.5004, 0.8311, 0.488], ["Si", 0.5001, 0.3353, 0.49], ["Si", 0.6679, 0.6672, 0.4905], ["Si", 0.8347, 0.0001, 0.4899], ["Si", 0.6685, 0.1687, 0.4883], ["Si", 0.8321, 0.4988, 0.4904], ["Si", 0.999, 0.8315, 0.4903], ["Si", 0.0009, 0.3327, 0.4897], ["C", 0.1667, 0.5, 0.4771], ["C", 0.3333, 0.8333, 0.4771], ["C", 0.1667, 1.0, 0.4771], ["C", 0.3333, 0.3333, 0.4771], ["C", 0.5, 0.6667, 0.4771], ["C", 0.5, 0.1667, 0.4771], ["C", 0.6667, 0.5, 0.4771], ["C", 0.8333, 0.8333, 0.4771], ["C", 0.6667, 1.0, 0.4771], ["C", 0.8333, 0.3333, 0.4771], ["C", 0.0, 0.6667, 0.4771], ["C", 0.0, 0.1667, 0.4771], ["Si", 0.1667, 0.5, 0.4399], ["Si", 0.3333, 0.8333, 0.4399], ["Si", 0.1667, 1.0, 0.4399], ["Si", 0.3333, 0.3333, 0.4399], ["Si", 0.5, 0.6667, 0.4399], ["Si", 0.5, 0.1667, 0.4399], ["Si", 0.6667, 0.5, 0.4399], ["Si", 0.8333, 0.8333, 0.4399], ["Si", 0.6667, 1.0, 0.4399], ["Si", 0.8333, 0.3333, 0.4399], ["Si", 0.0, 0.6667, 0.4399], ["Si", 0.0, 0.1667, 0.4399], ["C", 0.1667, 0.6667, 0.4275], ["C", 0.3333, 0.0, 0.4275], ["C", 0.1667, 0.1667, 0.4275], ["C", 0.3333, 0.5, 0.4275], ["C", 0.5, 0.8333, 0.4275], ["C", 0.5, 0.3333, 0.4275], ["C", 0.6667, 0.6667, 0.4275], ["C", 0.8333, 0.0, 0.4275], ["C", 0.6667, 0.1667, 0.4275], ["C", 0.8333, 0.5, 0.4275], ["C", 0.0, 0.8333, 0.4275], ["C", 0.0, 0.3333, 0.4275], ["Si", 0.1667, 0.6667, 0.3904], ["Si", 0.3333, 0.0, 0.3904], ["Si", 0.1667, 0.1667, 0.3904], ["Si", 0.3333, 0.5, 0.3904], ["Si", 0.5, 0.8333, 0.3904], ["Si", 0.5, 0.3333, 0.3904], ["Si", 0.6667, 0.6667, 0.3904], ["Si", 0.8333, 0.0, 0.3904], ["Si", 0.6667, 0.1667, 0.3904], ["Si", 0.8333, 0.5, 0.3904], ["Si", 0.0, 0.8333, 0.3904], ["Si", 0.0, 0.3333, 0.3904], ["C", 1.0, 0.5, 0.3781], ["C", 0.1667, 0.8333, 0.3781], ["C", 0.0, 0.0, 0.3781], ["C", 0.1667, 0.3333, 0.3781], ["C", 0.3333, 0.6667, 0.3781], ["C", 0.3333, 0.1667, 0.3781], ["C", 0.5, 0.5, 0.3781], ["C", 0.6667, 0.8333, 0.3781], ["C", 0.5, 1.0, 0.3781], ["C", 0.6667, 0.3333, 0.3781], ["C", 0.8333, 0.6667, 0.3781], ["C", 0.8333, 0.1667, 0.3781], ["Si", 1.0, 0.5, 0.3409], ["Si", 0.1667, 0.8333, 0.3409], ["Si", 0.0, 0.0, 0.3409], ["Si", 0.1667, 0.3333, 0.3409], ["Si", 0.3333, 0.6667, 0.3409], ["Si", 0.3333, 0.1667, 0.3409], ["Si", 0.5, 0.5, 0.3409], ["Si", 0.6667, 0.8333, 0.3409], ["Si", 0.5, 1.0, 0.3409], ["Si", 0.6667, 0.3333, 0.3409], ["Si", 0.8333, 0.6667, 0.3409], ["Si", 0.8333, 0.1667, 0.3409], ["C", 0.1667, 0.6667, 0.3285], ["C", 0.3333, 0.0, 0.3285], ["C", 0.1667, 0.1667, 0.3285], ["C", 0.3333, 0.5, 0.3285], ["C", 0.5, 0.8333, 0.3285], ["C", 0.5, 0.3333, 0.3285], ["C", 0.6667, 0.6667, 0.3285], ["C", 0.8333, 0.0, 0.3285], ["C", 0.6667, 0.1667, 0.3285], ["C", 0.8333, 0.5, 0.3285], ["C", 0.0, 0.8333, 0.3285], ["C", 0.0, 0.3333, 0.3285], ["H", 0.1667, 0.6667, 0.3074], ["H", 0.3333, 0.0, 0.3074], ["H", 0.1667, 0.1667, 0.3074], ["H", 0.3333, 0.5, 0.3074], ["H", 0.5, 0.8333, 0.3074], ["H", 0.5, 0.3333, 0.3074], ["H", 0.6667, 0.6667, 0.3074], ["H", 0.8333, 0.0, 0.3074], ["H", 0.6667, 0.1667, 0.3074], ["H", 0.8333, 0.5, 0.3074], ["H", 0.0, 0.8333, 0.3074], ["H", 0.0, 0.3333, 0.3074], ["Si", 0.0009, 0.4984, 0.0004], ["Si", 0.1657, 0.8345, 0.0012], ["Si", 0.0035, 0.0016, 0.9975], ["Si", 0.1667, 0.333, 0.0004], ["Si", 0.335, 0.6675, 0.9976], ["Si", 0.3335, 0.1674, 0.0014], ["Si", 0.4964, 0.498, 0.0001], ["Si", 0.6664, 0.8329, 0.0074], ["Si", 0.4977, 0.005, 0.9979], ["Si", 0.6684, 0.3346, 0.0019], ["Si", 0.8345, 0.6654, 0.9971], ["Si", 0.8292, 0.1647, 0.9983], ["C", 0.1679, 0.665, 0.012], ["C", 0.3339, 0.0017, 0.0133], ["C", 0.166, 0.1664, 0.0122], ["C", 0.3327, 0.5008, 0.0126], ["C", 0.4996, 0.8366, 0.0114], ["C", 0.5015, 0.3354, 0.013], ["C", 0.6665, 0.6648, 0.0116], ["C", 0.8353, 0.0008, 0.0116], ["C", 0.6662, 0.1665, 0.0124], ["C", 0.8352, 0.5015, 0.0126], ["C", 0.9958, 0.8334, 0.0116], ["C", 0.9984, 0.3303, 0.0118], ["Si", 0.1667, 0.6661, 0.0491], ["Si", 0.3332, 0.0002, 0.0496], ["Si", 0.1665, 0.1661, 0.0492], ["Si", 0.3326, 0.5, 0.0493], ["Si", 0.499, 0.8341, 0.0497], ["Si", 0.4998, 0.3334, 0.0497], ["Si", 0.6671, 0.6656, 0.0498], ["Si", 0.8347, 0.0008, 0.0497], ["Si", 0.6664, 0.1665, 0.0492], ["Si", 0.8343, 0.5007, 0.0494], ["Si", 0.9997, 0.8333, 0.0488], ["Si", 0.9992, 0.3328, 0.0491], ["C", 0.1667, 0.5, 0.0618], ["C", 0.3333, 0.8333, 0.0618], ["C", 0.1667, 1.0, 0.0618], ["C", 0.3333, 0.3333, 0.0618], ["C", 0.5, 0.6667, 0.0618], ["C", 0.5, 0.1667, 0.0618], ["C", 0.6667, 0.5, 0.0618], ["C", 0.8333, 0.8333, 0.0618], ["C", 0.6667, 1.0, 0.0618], ["C", 0.8333, 0.3333, 0.0618], ["C", 0.0, 0.6667, 0.0618], ["C", 0.0, 0.1667, 0.0618], ["Si", 0.1667, 0.5, 0.099], ["Si", 0.3333, 0.8333, 0.099], ["Si", 0.1667, 1.0, 0.099], ["Si", 0.3333, 0.3333, 0.099], ["Si", 0.5, 0.6667, 0.099], ["Si", 0.5, 0.1667, 0.099], ["Si", 0.6667, 0.5, 0.099], ["Si", 0.8333, 0.8333, 0.099], ["Si", 0.6667, 1.0, 0.099], ["Si", 0.8333, 0.3333, 0.099], ["Si", 0.0, 0.6667, 0.099], ["Si", 0.0, 0.1667, 0.099], ["C", 0.1667, 0.6667, 0.1114], ["C", 0.3333, 0.0, 0.1114], ["C", 0.1667, 0.1667, 0.1114], ["C", 0.3333, 0.5, 0.1114], ["C", 0.5, 0.8333, 0.1114], ["C", 0.5, 0.3333, 0.1114], ["C", 0.6667, 0.6667, 0.1114], ["C", 0.8333, 0.0, 0.1114], ["C", 0.6667, 0.1667, 0.1114], ["C", 0.8333, 0.5, 0.1114], ["C", 0.0, 0.8333, 0.1114], ["C", 0.0, 0.3333, 0.1114], ["Si", 0.1667, 0.6667, 0.1486], ["Si", 0.3333, 0.0, 0.1486], ["Si", 0.1667, 0.1667, 0.1486], ["Si", 0.3333, 0.5, 0.1486], ["Si", 0.5, 0.8333, 0.1486], ["Si", 0.5, 0.3333, 0.1486], ["Si", 0.6667, 0.6667, 0.1486], ["Si", 0.8333, 0.0, 0.1486], ["Si", 0.6667, 0.1667, 0.1486], ["Si", 0.8333, 0.5, 0.1486], ["Si", 0.0, 0.8333, 0.1486], ["Si", 0.0, 0.3333, 0.1486], ["C", 1.0, 0.5, 0.1608], ["C", 0.1667, 0.8333, 0.1608], ["C", 0.0, 0.0, 0.1608], ["C", 0.1667, 0.3333, 0.1608], ["C", 0.3333, 0.6667, 0.1608], ["C", 0.3333, 0.1667, 0.1608], ["C", 0.5, 0.5, 0.1608], ["C", 0.6667, 0.8333, 0.1608], ["C", 0.5, 1.0, 0.1608], ["C", 0.6667, 0.3333, 0.1608], ["C", 0.8333, 0.6667, 0.1608], ["C", 0.8333, 0.1667, 0.1608], ["Si", 1.0, 0.5, 0.1981], ["Si", 0.1667, 0.8333, 0.1981], ["Si", 0.0, 0.0, 0.1981], ["Si", 0.1667, 0.3333, 0.1981], ["Si", 0.3333, 0.6667, 0.1981], ["Si", 0.3333, 0.1667, 0.1981], ["Si", 0.5, 0.5, 0.1981], ["Si", 0.6667, 0.8333, 0.1981], ["Si", 0.5, 1.0, 0.1981], ["Si", 0.6667, 0.3333, 0.1981], ["Si", 0.8333, 0.6667, 0.1981], ["Si", 0.8333, 0.1667, 0.1981], ["C", 0.1667, 0.6667, 0.2105], ["C", 0.3333, 0.0, 0.2105], ["C", 0.1667, 0.1667, 0.2105], ["C", 0.3333, 0.5, 0.2105], ["C", 0.5, 0.8333, 0.2105], ["C", 0.5, 0.3333, 0.2105], ["C", 0.6667, 0.6667, 0.2105], ["C", 0.8333, 0.0, 0.2105], ["C", 0.6667, 0.1667, 0.2105], ["C", 0.8333, 0.5, 0.2105], ["C", 0.0, 0.8333, 0.2105], ["C", 0.0, 0.3333, 0.2105], ["H", 0.1667, 0.6667, 0.2315], ["H", 0.3333, 0.0, 0.2315], ["H", 0.1667, 0.1667, 0.2315], ["H", 0.3333, 0.5, 0.2315], ["H", 0.5, 0.8333, 0.2315], ["H", 0.5, 0.3333, 0.2315], ["H", 0.6667, 0.6667, 0.2315], ["H", 0.8333, 0.0, 0.2315], ["H", 0.6667, 0.1667, 0.2315], ["H", 0.8333, 0.5, 0.2315], ["H", 0.0, 0.8333, 0.2315], ["H", 0.0, 0.3333, 0.2315], ["O", 0.0062, 0.3737, 0.8615], ["Sr", 0.955, 0.7142, 0.6924], ["O", 0.818, 0.1798, 0.5701], ["O", 0.4921, 0.2405, 0.9232], ["Sr", 0.7098, 0.0291, 0.6567], ["O", 0.8947, 0.3629, 0.8071], ["Sr", 0.4829, 0.2262, 0.8279], ["O", 0.9136, 0.257, 0.6308], ["O", 0.9326, 0.1466, 0.6971], ["O", 0.6856, 0.6312, 0.687], ["O", 0.4809, 0.0305, 0.7955], ["Sr", 0.059, 0.8103, 0.7548], ["O", 0.5466, 0.2859, 0.7133], ["N", 0.2585, 0.0119, 0.8445], ["Sr", 0.9887, 0.3133, 0.9362], ["Sr", 0.4599, 0.4031, 0.6806], ["O", 0.1733, 0.6374, 0.6188], ["O", 0.2512, 0.7663, 0.7356], ["Sr", 0.694, 0.8954, 0.8784], ["Sr", 0.8455, 0.0378, 0.6013], ["O", 0.342, 0.6855, 0.5709], ["O", 0.8362, 0.4419, 0.9212], ["O", 0.4828, 0.8846, 0.6837], ["Al", 0.9544, 0.1842, 0.8697], ["O", 0.542, 0.9495, 0.6215], ["O", 0.323, 0.1574, 0.5709], ["Al", 0.166, 0.1487, 0.5841], ["Sr", 0.452, 0.8225, 0.7646], ["Sr", 0.2703, 0.8225, 0.9409], ["O", 0.4933, 0.5151, 0.5725], ["Sr", 0.9728, 0.4805, 0.6526], ["O", 0.2395, 0.0577, 0.7446], ["Sr", 0.3257, 0.644, 0.7044], ["Sr", 0.7073, 0.8878, 0.7141], ["O", 0.1732, 0.9217, 0.6733], ["Al", 0.8345, 0.4886, 0.9541], ["Sr", 0.9263, 0.5546, 0.8796], ["O", 0.5422, 0.5354, 0.6379], ["Sr", 0.3533, 0.0011, 0.7082], ["Sr", 0.3462, 0.4403, 0.7672], ["N", 0.3487, 0.6722, 0.9644], ["Sr", 0.4788, 0.1867, 0.7604], ["O", 0.3208, 0.4417, 0.9221], ["Sr", 0.7476, 0.1107, 0.7935], ["Sr", 0.8023, 0.5278, 0.7998], ["O", 0.3498, 0.1747, 0.9696], ["Sr", 0.5833, 0.5117, 0.9243], ["N", 0.6267, 0.2891, 0.5737], ["O", 0.6813, 0.0588, 0.746], ["O", 0.9875, 0.49, 0.968], ["Al", 0.1833, 0.6661, 0.5848], ["Sr", 0.1789, 0.3868, 0.6231], ["O", 0.4844, 0.4967, 0.968], ["O", 0.7008, 0.7634, 0.9137], ["Sr", 0.3266, 0.8586, 0.6465], ["Sr", 0.9665, 0.7946, 0.6064], ["Al", 0.3317, 0.5029, 0.954], ["O", 0.659, 0.8646, 0.5707], ["O", 0.8621, 0.523, 0.7515], ["Sr", 0.8403, 0.3829, 0.5965], ["N", 0.075, 0.8107, 0.8915], ["O", 0.821, 0.1497, 0.9667], ["O", 0.8902, 0.8351, 0.7288], ["Sr", 0.4894, 0.3516, 0.602], ["O", 0.2649, 0.6054, 0.7888], ["Sr", 0.7741, 0.2889, 0.7198], ["Sr", 0.0536, 0.1161, 0.7423], ["N", 0.0033, 0.9925, 0.5739], ["Sr", 0.5279, 0.0268, 0.5807], ["O", 0.1062, 0.2222, 0.7874], ["Sr", 0.1314, 0.4046, 0.8185], ["O", 0.0695, 0.1084, 0.8671], ["O", 0.8716, 0.1366, 0.9007], ["N", 0.7139, 0.3546, 0.8527], ["Sr", 0.6766, 0.57, 0.7355], ["Al", 0.0782, 0.3347, 0.6971], ["Sr", 0.2322, 0.1846, 0.9312], ["O", 0.1919, 0.1718, 0.6183], ["O", 0.0014, 0.7908, 0.8], ["Al", 0.8359, 0.295, 0.8406], ["O", 0.037, 0.5162, 0.5699], ["Al", 0.7185, 0.6673, 0.6519], ["O", 0.1806, 0.8215, 0.5727], ["Sr", 0.6601, 0.2063, 0.8975], ["Sr", 0.5355, 0.7066, 0.6049], ["N", 0.4902, 0.0137, 0.9647], ["Sr", 0.9315, 0.8376, 0.9306], ["Sr", 0.3267, 0.8744, 0.8775], ["O", 0.5285, 0.9374, 0.9021], ["O", 0.5413, 0.4018, 0.7839], ["O", 0.0116, 0.0109, 0.9658], ["Sr", 0.0347, 0.0212, 0.819], ["O", 0.1682, 0.3122, 0.5728], ["N", 0.8271, 0.6465, 0.964], ["Sr", 0.6332, 0.911, 0.9436], ["O", 0.8307, 0.6428, 0.5733], ["O", 0.2051, 0.3586, 0.6713], ["Al", 0.5044, 0.1829, 0.9544], ["O", 0.5042, 0.6628, 0.7377], ["Sr", 0.0613, 0.0679, 0.6611], ["Al", 0.147, 0.9982, 0.8729], ["O", 0.1776, 0.3439, 0.968], ["N", 0.0197, 0.4734, 0.6981], ["O", 0.8488, 0.6078, 0.6448], ["N", 0.8248, 0.1101, 0.8412], ["O", 0.6689, 0.3355, 0.9687], ["N", 0.1862, 0.9575, 0.9062], ["Sr", 0.2418, 0.8416, 0.8114], ["O", 0.1819, 0.3709, 0.7274], ["Sr", 0.0802, 0.5126, 0.7519], ["N", 0.8017, 0.86, 0.6405]]}, "definitions": "The barrier for holes is the channel's valence edge less the insulator's, and that for electrons is the insulator's conduction edge less the channel's. By our own rule, the glass's valence edge passes over one filled level for every 20 anions, which in oxides usually puts it 0.2 to 0.7 eV under the highest, and with nitrogen can put it further. Its conduction edge passes over up to as many empty levels that are spread over fewer than ten atoms.", "run_times": ["r²SCAN and HSE06 on the channel's crystal (8 atoms): 8 s on 16 vCPUs (Intel Xeon).", "melt, quench and vibrations of the glass with PET-MAD, 6 runs (110 atoms): 1,805 to 2,743 s each on 4 vCPUs (AMD EPYC).", "r²SCAN relaxation of the glass in the DFT code, 5 runs (110 atoms): 132 to 558 s each on 16 vCPUs (AMD EPYC, Intel Xeon).", "levels of the glass in the DFT code, once with HSE06 and twice with dielectric-dependent PBE0, 5 runs (110 atoms): 309 to 393 s each on 16 vCPUs (AMD EPYC).", "r²SCAN relaxation of the glass in the DFT code, with no result: 374 s on 16 vCPUs (Intel Xeon).", "melt and quench of the insulator on the channel with PET-MAD, 10 runs (279 atoms): 952 to 2,575 s each on 16 vCPUs (AMD EPYC).", "r²SCAN relaxation of the stack in the DFT code, 10 runs (375 atoms): 271 to 1,254 s each on 16 vCPUs (AMD EPYC, Intel Xeon)."]}